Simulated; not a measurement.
{"formula": "Y2Rh2Sb", "space_group": "Immm", "property": "electric field gradients and quadrupole couplings", "method": {"name": "r²SCAN", "program": "dft", "known_error": "In our tests on 74 crystals, 83 quadrupole couplings of various elements lay typically 10% from the measured ones, and within 25% four times in five, though small ones can be far off."}, "notes": ["The gradients are for atoms at rest. Vzz is the tensor's principal value of largest size. A coupling is the size of eQVzz/h, for the isotope's tabulated quadrupole moment Q (Stone, IAEA, INDC(NDS)-0833, 2021).", "Spin–orbit coupling is left out, which can move the gradients at and beside Sb. In our tests it moved some heavy elements' by next to nothing, and Bi's in Bi₂Se₃ by over half."], "caution": "Some of these results are doubtful; see the notes after them.", "structure": {"cell": {"a": 4.402, "b": 5.793, "c": 8.275}, "sites": [["Y", "4i", 0, 0, 0.2966], ["Rh", "4g", 0, 0.271, 0], ["Sb", "2b", 0, 0.5, 0.5]], "relaxed_in": "r²SCAN", "starting_structure": "a calculated one from the Alexandria database"}, "values": {"sites": {"Y": {"Vzz_1e21_V_per_m2": 5.45, "asymmetry": 0.9}, "Rh": {"Vzz_1e21_V_per_m2": 12.5, "asymmetry": 0.28}, "Sb": {"Vzz_1e21_V_per_m2": 9.02, "asymmetry": 0.1, "Vzz_axis": "along b", "isotope": "121Sb", "quadrupole_coupling_size_MHz": 118, "highest_NQR_line_MHz": 35.4}}}, "ground_state": {"method": "r²SCAN", "program": "dft", "energy_above_hull_meV_per_atom": 39, "magnetic_order": "none"}, "notes_on_the_results": {"notes": ["By Löwdin's projections, Sb's p orbital along the axis of Vzz holds 1.15 electrons, and the two across it 1.26 each on average. These counts move charge from anions to cations, so they compare only between sites with like neighbours, and to about 0.03 electron. In our tests an imbalance of under 0.2 electron followed the gradient poorly.", "At Y and Rh, a coarser mesh of k-points may change the gradient by up to a quarter, or by 0.04 × 10²¹ V/m² where it is small.", "Where the asymmetry is near 1, Vzz's sign and axis say little."]}, "run_times": {"this_property": ["r²SCAN single point with electric field gradients (5 atoms, 4,000 k-points): 11 s on 16 vCPUs (AMD EPYC).", "r²SCAN single point with electric field gradients (5 atoms, 1,728 k-points): 20 s on 4 vCPUs (Intel Xeon).", "r²SCAN single point (5 atoms, 864 k-points): 19 s on 4 vCPUs (AMD EPYC).", "Together these used 5.5 vCPU-minutes."]}}